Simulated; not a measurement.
{"property": "core-level binding energies and their shifts (XPS)", "surface": "bare Mo(110)", "species": "MgCp2 (bis(cyclopentadienyl)magnesium), adsorbed whole. Its Mg is bonded to 3 Mo of the surface; 4 of its C are each bonded to 1 Mo of the surface; 3 of its C are each bonded to 2 Mo of the surface; 1 of its C is bonded to 3 Mo of the surface; 1 of its H is bonded to 1 Mo of the surface. Within the adsorbate 6 Mg–C bonds opened.", "structure_from": "r²SCAN+rVV10 in our DFT code relaxed it, after a search with a learned potential. It's the lowest structure found in which the adsorbate stays whole, and its reactions, which may lead lower, weren't searched for. In that functional it lies at -3.43 eV from the clean slab and the free adsorbate.", "series": ["Core levels after adsorption of the compounds MCp2 on bare Mo(110), changing the central atom M", "Core levels after adsorption of MgCp2 on the close-packed faces of bare metals, changing the metal", "Core levels after adsorption of MgCp2 on the metals, nitrides and oxides that meet in selective deposition, changing the surface"], "slab": "The slab was cut from the bulk crystal, with 4 atomic layers. The lowest 2 are held at the bulk's places. Here its cell has 64 Mo, Mg, 10 C and 10 H in all, on 1.12 nm², which makes 0.89 of the added species per nm².", "definition": "A binding energy is the energy that takes one electron out of that atom's core shell, with the other electrons relaxed and the nuclei held, as in the main line of an X-ray photoelectron spectrum (XPS). It counts from the Fermi level. For a shift from a gas, the clean face's work function is added. A shift is this line less the other, so that a positive one is a higher binding energy. Its initial-state part is the change in the depth of the shell's Kohn–Sham level without a hole, and its final-state part is the rest, which is negative where the hole is better screened. Satellites, multiplets and vibrations are left out.", "method": "Plane-wave PAW DFT in VASP 6.6.1, in r²SCAN, RPBE and PBEsol, all on that one structure, with a cutoff of 450 eV, real-space projectors, Gaussian smearing of 0.15 eV, a Γ-centred 3×3 mesh, and the Coulomb kernel cut off across the vacuum. The PAW files are Mo_sv, Mg_GW, C and H. Each energy is the difference of two self-consistent total energies, with and without the hole (ΔSCF). The hole is spherical and has no spin, and the rest of the core is frozen. The runs have no spin. The electron goes to the Fermi level. Our own classical correction, for a charge and its mirror image with the calculated dipole, takes out the repulsion of the hole's periodic images. Charges are Bader's, from critic2, and count the hole's own. They're only a rough guide to a shift, since a hole makes its atom's basin swell, and the border between two atoms of one element moves easily. So a species' gain of Bader electrons overstates what the hole draws from the slab, most of all where its atom is bonded to the surface. A bond here is a distance within about 0.4 Å of the sum of two covalent radii.", "scale": "The calculation gives only differences, so each functional is made to match one measured line of each element, which no shift depends on: Mg 2p3/2 at 49.5 eV from the Fermi level in magnesium (as given by the X-Ray Data Booklet); C 1s at 290.84 eV in CH4 gas (as given by Wang and Chong, 2025); Mo 3d5/2 at 227.9 eV from the Fermi level in molybdenum (as given by the X-Ray Data Booklet).", "known_errors": "Our lab check was on faces of metals, clean and with atoms or small molecules. r²SCAN missed 19 measured shifts of the substrate's own top atoms by 0.07 eV on average, or 20% of their mean size (RPBE by 0.06 eV and PBEsol by 0.06 eV), and by 0.1 at most, and had the right sign in 15 of the 15 of 0.2 eV or more. It missed 34 binding energies by 0.20 eV on average, or 0.05% (RPBE by 0.26 eV and PBEsol by 0.27 eV), and by 0.7 at most. In a change of those from one species or surface to another it missed by 0.29 eV, or 23% of the changes' mean size. That met our own marks. It had no case like this one, with such a species on this sort of substrate, so these values' errors may be larger. The scale of Mg is set in a metallic crystal, and carries over to other materials less well. On such scales r²SCAN's binding energies of gases were off from measurements by -0.1 to +0.1 eV for Sn, -1.2 to -0.3 eV for Ti, -1.1 to -0.3 eV for Cr, +0.3 to +0.4 eV for Fe and +0.2 to +0.9 eV for Co (at most 0.3%), and no other element was tested. A distance between such a line and another element's has that error too, and shifts between like compounds should be surer. On the molecules by which we chose the PAW files, r²SCAN's shifts differed on average from those of all-electron PySCF, whose whole core relaxes, by 0.29 eV for Mg (12%; 4 molecules; 0.07 eV in the final-state part alone), 0.05 eV for C (1%; 10 molecules; 0.03 eV in the final-state part alone) and 0.17 eV for Mo (3%; 4 molecules; 0.04 eV in the final-state part alone). In tests on Al, Cu or Ru, a line moved by 0.02 eV on average and 0.07 at most with the holes twice as far apart, at the same coverage (6 holes, in PBEsol); by 0.01 eV on average and 0.02 at most with a finer k-mesh (6 holes, in PBEsol); by 0.04 eV on average and 0.14 at most with a cutoff of 600 eV and exact projectors (6 holes, in r²SCAN). At the top of a tall species the holes' distance moved one by 0.11 eV. No thicker slab of a metal was tested. No shift of a surface species from a free molecule was checked against measurements, and such a one also has the error of the face's vacuum level. The lines are for this coverage, and include the field of the species in the other cells. In three PBEsol tests outside metals, a quarter of the coverage moved a line by 0.14 to 0.37 eV, or 14 to 27% of the species' change to the vacuum level. A line also depends on its structure: bonds 0.02 Å shorter moved one molecule's Hf 4f by 0.22 eV.", "doubts_on_the_structure": ["It counts as whole, but has 6 Mg–C bonds stretched by over 18%, and so has gone part of the way to a reaction."], "substrate": {"about": "Its own lines are of a hole in a supercell of 64 atoms of the bulk crystal, at the slab's calculated lattice. The scales' crystals have lattices of their own, so even a pure metal's line can differ a little from the one that sets its scale.", "binding_energy_eV": {"Mo 3d5/2": {"r²SCAN": 227.9, "RPBE": 227.9, "PBEsol": 227.9}}, "clean_face's_work_function_eV": {"r²SCAN": 4.63, "RPBE": 4.45, "PBEsol": 4.74}, "work_function_with_the_species_in_r²SCAN_eV": 3.24}, "lines": [{"line": "Mg 2p3/2", "atom": "Mg1", "which_is": "Mg in MgCp2, bonded to 4 C, and to 3 Mo of the surface", "atoms_like_it_with_itself": 1, "bond_lengths_ang": {"C": [2.22, 2.44, 2.5, 2.52], "surface Mo": [2.67, 2.79, 2.97]}, "height_over_the_clean_face's_outermost_heavy_atom_ang": 2.3, "binding_energy_eV": {"r²SCAN": 49.79, "RPBE": 49.77, "PBEsol": 49.71}, "shifts": [{"from": "free MgCp2's Mg bonded to 10 C", "eV": {"r²SCAN": -2.24, "RPBE": -2.31, "PBEsol": -2.05}, "initial-state_part_in_r²SCAN_eV": 0.85, "final-state_part_in_r²SCAN_eV": -3.09}], "in_r²SCAN": {"bader_charge_without_and_with_the_hole_e": [1.47, 0.99], "species'_gain_of_bader_electrons_with_the_hole": 1.47, "correction_for_the_hole's_images_already_included_eV": 0.0}}, {"line": "C 1s", "atom": "C2", "which_is": "C in MgCp2, bonded to H and 2 C, and to 3 Mo of the surface", "atoms_like_it_with_itself": 1, "bond_lengths_ang": {"H": [1.16], "C": [1.47, 1.48], "surface Mo": [2.35, 2.44, 2.6]}, "height_over_the_clean_face's_outermost_heavy_atom_ang": 1.9, "binding_energy_eV": {"r²SCAN": 284.94, "RPBE": 284.96, "PBEsol": 285.08}, "shifts": [{"from": "free MgCp2's C bonded to H, 2 C and Mg", "eV": {"r²SCAN": -0.39, "RPBE": -0.49, "PBEsol": -0.26}, "initial-state_part_in_r²SCAN_eV": 2.43, "final-state_part_in_r²SCAN_eV": -2.82}], "in_r²SCAN": {"bader_charge_without_and_with_the_hole_e": [-0.35, -1.2], "species'_gain_of_bader_electrons_with_the_hole": 0.8, "correction_for_the_hole's_images_already_included_eV": 0.0}}, {"line": "C 1s", "atom": "C3", "which_is": "C in MgCp2, bonded to H and 2 C, and to 2 Mo of the surface", "atoms_like_it_with_itself": 3, "bond_lengths_ang": {"H": [1.09], "C": [1.48, 1.5], "surface Mo": [2.3, 2.56]}, "height_over_the_clean_face's_outermost_heavy_atom_ang": 2.1, "binding_energy_eV": {"r²SCAN": 284.11, "RPBE": 284.16, "PBEsol": 284.28}, "shifts": [{"from": "free MgCp2's C bonded to H, 2 C and Mg", "eV": {"r²SCAN": -1.23, "RPBE": -1.29, "PBEsol": -1.06}, "initial-state_part_in_r²SCAN_eV": 1.7, "final-state_part_in_r²SCAN_eV": -2.93}], "in_r²SCAN": {"bader_charge_without_and_with_the_hole_e": [-0.32, -1.17], "species'_gain_of_bader_electrons_with_the_hole": 0.86, "range_of_the_like_atoms'_initial-state_shifts_from_this_one_eV": [-0.01, 0.13], "correction_for_the_hole's_images_already_included_eV": 0.0}}, {"line": "C 1s", "atom": "C4", "which_is": "C in MgCp2, bonded to H and 2 C, and to Mo of the surface", "atoms_like_it_with_itself": 2, "bond_lengths_ang": {"H": [1.09], "C": [1.43, 1.48], "surface Mo": [2.37]}, "height_over_the_clean_face's_outermost_heavy_atom_ang": 2.4, "binding_energy_eV": {"r²SCAN": 284.07, "RPBE": 284.07, "PBEsol": 284.19}, "shifts": [{"from": "free MgCp2's C bonded to H, 2 C and Mg", "eV": {"r²SCAN": -1.27, "RPBE": -1.37, "PBEsol": -1.15}, "initial-state_part_in_r²SCAN_eV": 1.59, "final-state_part_in_r²SCAN_eV": -2.86}], "in_r²SCAN": {"bader_charge_without_and_with_the_hole_e": [-0.3, -1.25], "species'_gain_of_bader_electrons_with_the_hole": 0.8, "range_of_the_like_atoms'_initial-state_shifts_from_this_one_eV": [0.0, 0.14], "correction_for_the_hole's_images_already_included_eV": -0.01}}, {"line": "C 1s", "atom": "C5", "which_is": "C in MgCp2, bonded to H, 2 C and Mg, and to Mo of the surface", "atoms_like_it_with_itself": 2, "bond_lengths_ang": {"H": [1.1], "C": [1.49, 1.49], "Mg": [2.44], "surface Mo": [2.18]}, "height_over_the_clean_face's_outermost_heavy_atom_ang": 2.4, "binding_energy_eV": {"r²SCAN": 284.27, "RPBE": 284.29, "PBEsol": 284.42}, "shifts": [{"from": "free MgCp2's C bonded to H, 2 C and Mg", "eV": {"r²SCAN": -1.07, "RPBE": -1.16, "PBEsol": -0.92}, "initial-state_part_in_r²SCAN_eV": 1.72, "final-state_part_in_r²SCAN_eV": -2.79}], "in_r²SCAN": {"bader_charge_without_and_with_the_hole_e": [-0.41, -1.24], "species'_gain_of_bader_electrons_with_the_hole": 0.9, "correction_for_the_hole's_images_already_included_eV": 0.0}}, {"line": "C 1s", "atom": "C6", "which_is": "C in MgCp2, bonded to H, 2 C and Mg", "atoms_like_it_with_itself": 2, "bond_lengths_ang": {"H": [1.08], "C": [1.4, 1.45], "Mg": [2.22]}, "height_over_the_clean_face's_outermost_heavy_atom_ang": 3.7, "binding_energy_eV": {"r²SCAN": 284.59, "RPBE": 284.55, "PBEsol": 284.65}, "shifts": [{"from": "free MgCp2's C bonded to H, 2 C and Mg", "eV": {"r²SCAN": -0.74, "RPBE": -0.9, "PBEsol": -0.69}, "initial-state_part_in_r²SCAN_eV": 1.79, "final-state_part_in_r²SCAN_eV": -2.53}], "in_r²SCAN": {"bader_charge_without_and_with_the_hole_e": [-0.27, -1.35], "species'_gain_of_bader_electrons_with_the_hole": 0.87, "range_of_the_like_atoms'_initial-state_shifts_from_this_one_eV": [0.0, 0.13], "correction_for_the_hole's_images_already_included_eV": -0.02}}, {"line": "Mo 3d5/2", "atom": "Mo7", "which_is": "surface Mo bonded to 10 Mo, and to 2 C and Mg of the species", "atoms_like_it_with_itself": 2, "bond_lengths_ang": {"Mo": "2.68 to 3.25", "species C": [2.44, 2.55], "species Mg": [2.97]}, "height_over_the_clean_face's_outermost_heavy_atom_ang": 0.1, "binding_energy_eV": {"r²SCAN": 227.81, "RPBE": 227.79, "PBEsol": 227.8}, "shifts": [{"from": "the substrate's own line", "eV": {"r²SCAN": -0.09, "RPBE": -0.1, "PBEsol": -0.1}, "initial-state_part_in_r²SCAN_eV": 0.01, "final-state_part_in_r²SCAN_eV": -0.1}], "in_r²SCAN": {"bader_charge_without_and_with_the_hole_e": [0.13, -0.33], "range_of_the_like_atoms'_initial-state_shifts_from_this_one_eV": [0.0, 0.32], "correction_for_the_hole's_images_already_included_eV": 0.0}}, {"line": "Mo 3d5/2", "atom": "Mo8", "which_is": "surface Mo bonded to H and 10 Mo, and to C of the species", "atoms_like_it_with_itself": 1, "bond_lengths_ang": {"H": [1.96], "Mo": "2.62 to 3.17", "species C": [2.35]}, "height_over_the_clean_face's_outermost_heavy_atom_ang": 0.0, "binding_energy_eV": {"r²SCAN": 227.71, "RPBE": 227.7, "PBEsol": 227.7}, "shifts": [{"from": "the substrate's own line", "eV": {"r²SCAN": -0.19, "RPBE": -0.19, "PBEsol": -0.19}, "initial-state_part_in_r²SCAN_eV": -0.12, "final-state_part_in_r²SCAN_eV": -0.07}], "in_r²SCAN": {"bader_charge_without_and_with_the_hole_e": [0.14, -0.32], "correction_for_the_hole's_images_already_included_eV": 0.0}}, {"line": "Mo 3d5/2", "atom": "Mo9", "which_is": "surface Mo bonded to 10 Mo, and to 2 C of the species", "atoms_like_it_with_itself": 2, "bond_lengths_ang": {"Mo": "2.65 to 3.19", "species C": [2.3, 2.3]}, "height_over_the_clean_face's_outermost_heavy_atom_ang": 0.0, "binding_energy_eV": {"r²SCAN": 227.62, "RPBE": 227.63, "PBEsol": 227.63}, "shifts": [{"from": "the substrate's own line", "eV": {"r²SCAN": -0.27, "RPBE": -0.27, "PBEsol": -0.27}, "initial-state_part_in_r²SCAN_eV": -0.24, "final-state_part_in_r²SCAN_eV": -0.03}], "in_r²SCAN": {"bader_charge_without_and_with_the_hole_e": [0.26, -0.21], "correction_for_the_hole's_images_already_included_eV": 0.0}}, {"line": "Mo 3d5/2", "atom": "Mo10", "which_is": "surface Mo bonded to 10 Mo, and to 2 C of the species", "atoms_like_it_with_itself": 2, "bond_lengths_ang": {"Mo": "2.74 to 3.20", "species C": [2.37, 2.6]}, "height_over_the_clean_face's_outermost_heavy_atom_ang": 0.2, "binding_energy_eV": {"r²SCAN": 227.91, "RPBE": 227.87, "PBEsol": 227.87}, "shifts": [{"from": "the substrate's own line", "eV": {"r²SCAN": 0.01, "RPBE": -0.03, "PBEsol": -0.02}, "initial-state_part_in_r²SCAN_eV": 0.18, "final-state_part_in_r²SCAN_eV": -0.17}], "in_r²SCAN": {"bader_charge_without_and_with_the_hole_e": [0.2, -0.25], "range_of_the_like_atoms'_initial-state_shifts_from_this_one_eV": [0.0, 0.07], "correction_for_the_hole's_images_already_included_eV": 0.0}}, {"line": "Mo 3d5/2", "atom": "Mo11", "which_is": "surface Mo bonded to 10 Mo, and to Mg of the species", "atoms_like_it_with_itself": 1, "bond_lengths_ang": {"Mo": "2.58 to 3.25", "species Mg": [2.67]}, "height_over_the_clean_face's_outermost_heavy_atom_ang": -0.1, "binding_energy_eV": {"r²SCAN": 227.44, "RPBE": 227.45, "PBEsol": 227.45}, "shifts": [{"from": "the substrate's own line", "eV": {"r²SCAN": -0.46, "RPBE": -0.45, "PBEsol": -0.45}, "initial-state_part_in_r²SCAN_eV": -0.39, "final-state_part_in_r²SCAN_eV": -0.07}], "in_r²SCAN": {"bader_charge_without_and_with_the_hole_e": [-0.48, -0.91], "correction_for_the_hole's_images_already_included_eV": 0.0}}], "agreement_of_the_functionals": {"shifts_whose_sign_they_agree_on": 9, "shifts_whose_sign_they_disagree_on": 0, "other_shifts_within_0.1_eV_of_zero_in_one_or_more": 2, "their_mean_span": "0.13 eV, or 18% of the shifts' mean size"}, "clean_face's_top_atoms'_binding_energies_in_r²SCAN_eV": ["Mo bonded to 10 Mo, 0.0 Å deep: 227.71", "Mo bonded to 14 Mo, 2.1 Å deep: 228.03"], "structure": {"about": "In Å, with z along the outward normal. The atoms with lines are numbered, and the rest of the species and the slab's nearest atoms follow.", "cell_ang": [[10.891, 0.0, 0.0], [-3.63, 10.268, 0.0], [0.0, 0.0, 22.0]], "atoms": ["Mg1 0.00 0.00 0.00", "C2 3.00 0.72 -0.37", "C3 -3.07 3.73 -0.20", "C4 2.90 -0.65 0.18", "C5 -1.71 1.73 0.13", "C6 1.52 0.68 1.46", "Mo7 1.47 1.44 -2.13", "Mo8 4.20 1.38 -2.28", "Mo9 -2.14 4.02 -2.28", "Mo10 2.38 -1.14 -2.08", "Mo11 -0.35 -1.24 -2.34", "C 2.04 -0.60 1.32", "C 1.99 1.50 0.36", "H 3.72 -1.37 0.14", "H 1.86 -1.44 1.99", "H 0.92 1.04 2.29", "H 2.02 2.58 0.41", "H 4.06 1.18 -0.33", "C -1.67 3.18 -0.20", "C -3.99 2.57 -0.20", "C -3.12 1.34 -0.16", "H -1.32 1.46 1.13", "H -0.89 3.78 0.27", "H -3.29 4.58 0.43", "H -4.87 2.58 0.44", "H -3.51 0.45 0.33", "Mo -1.30 1.45 -2.00", "Mo -3.98 1.41 -2.25", "Mo -4.78 3.91 -2.09", "Mo -1.25 -2.46 -4.42", "Mo 0.57 0.14 -4.36", "Mo 3.27 0.13 -4.38", "Mo 0.58 -3.70 -2.25", "Mo -3.04 2.68 -4.38", "Mo -1.22 5.28 -4.42", "Mo -3.03 -1.19 -2.23", "Mo 0.62 3.98 -2.27", "Mo 5.13 2.70 -4.42", "Mo 2.41 2.69 -4.39", "Mo 3.32 3.98 -2.28", "Mo 3.31 -3.71 -2.29", "Mo 5.19 -1.21 -2.30", "Mo 1.48 -2.46 -4.41", "Mo -2.16 0.12 -4.40", "Mo -3.96 5.26 -4.39", "Mo -2.12 -3.74 -2.26", "Mo 6.01 0.10 -4.42", "Mo -0.31 2.68 -4.38", "Mo 4.20 -2.44 -4.37"]}, "run_times": ["the ground state of a slab in VASP, in PBEsol and then RPBE and then r²SCAN (85 atoms): 2,730 s on 16 vCPUs (Intel Xeon).", "a core hole of a slab in VASP, in PBEsol and then RPBE and then r²SCAN, 11 runs (85 atoms): 2,366 to 5,121 s each on 16 vCPUs (AMD EPYC, Intel Xeon)."]}